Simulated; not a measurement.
{"formula": "Li5La5Si4N12", "space_group": "P-4b2", "property": "point defect", "of": {"defect": "Cr on Li's site", "site": ["Li", "2c", 0, 0.5, 0]}, "method": {"name": "HSE06 supercell at one k-point, with the atoms held where r²SCAN left them after a search in PBEsol, and corrected for its size", "program": "VASP 6.6.1, with our DFT code for the band gap and the permittivities, and pydefect 0.10.1 for the correction", "known_error": "Twelve levels of V to Ni in five semiconductors, none an oxide or halide, lay 0.2 eV too near the valence band on average and up to 0.75."}, "notes": ["Where Cr has a partly filled d or f shell, its levels are less sure, since its structures and spins come from semilocal functionals, and a hybrid too can misplace such a shell. Much of the conduction-band bottom lies on La, whose 4f levels r²SCAN misplaces, so the defect's levels are less sure than usual.", "Only the nearest neighbours are listed, so longer bonds may be left out.", "The remaining notes are on the crystal's structure and ground state.", "The gap in r²SCAN is typically 20 to 30% too narrow, by our tests."], "caution": "Some of these results are doubtful; see the notes after them.", "structure": {"cell": {"a": 11.043, "c": 5.586}, "sites": [["Li", "2c", 0, 0.5, 0], ["Li", "8i", 0.1153, 0.293, 0.1443], ["La", "2d", 0, 0.5, 0.5], ["La", "8i", 0.1178, 0.8773, 0.2672], ["Si", "8i", 0.1105, 0.7323, 0.7628], ["N", "4g", 0.2128, 0.7128, 0], ["N", "4h", 0.1722, 0.6722, 0.5], ["N", "8i", 0.0301, 0.3325, 0.8051], ["N", "8i", 0.1062, 0.8909, 0.734]], "relaxed_in": "r²SCAN", "starting_structure": "a calculated one from the Materials Project"}, "values": {"host_band_gap_eV": 3.54, "stable_charges": [3, 2, 1, 0], "transition_levels": [{"charges": "+3/+2", "above_valence_band_eV": 0.88, "below_conduction_band_eV": 2.66}, {"charges": "+2/+1", "above_valence_band_eV": 1.57, "below_conduction_band_eV": 1.97}, {"charges": "+1/0", "above_valence_band_eV": 2.4, "below_conduction_band_eV": 1.14}]}, "ground_state": {"method": "r²SCAN", "program": "our DFT code", "energy_above_hull_meV_per_atom": 0, "magnetic_order": "none"}, "notes_on_the_results": {"notes": ["Charges from +5 to −1 were calculated, in a supercell of 104 atoms whose images lie 11.2 Å apart. There, at one mean-value k-point, away from Γ, VASP relaxed 38 defect structures with PBEsol, and then, with r²SCAN, the best at each charge that the defect held. A relaxation stops, often at its first step in the second functional, once it is predicted to gain under 4 meV more in the first or 8 meV in the second, and that gain is counted. One that runs out of steps may have up to 50 meV left. The size correction (after Kumagai and Oba) uses a static permittivity of 17.3 to 18.5 by axis. Of two sites it is on the one that is lowest at a charge of +3, by 0.41 eV in PBEsol. Its other charges were started only there, and on another site its levels may differ.", "VASP then ran HSE06 on six of the defect's structures and on the perfect cell, with the atoms held. Those are the states that were stable in r²SCAN or might become so, with any other spin that lay lowest in PBEsol but that neither of the two could hold, and the hybrid hasn't tested any other charge. The valence-band top is the perfect cell's highest level, moved by r²SCAN's step from its k-point to the true top, and the gap of 3.5 eV is HSE06's by our DFT code.", "As the Fermi level rises through the gap, the defect's charge goes from +3 to +2, then +1, then 0. (+3/+2) lies 0.88 eV above the valence-band top and 2.66 eV below the conduction-band bottom. (+2/+1) lies 1.57 eV above the valence-band top and 1.97 eV below the conduction-band bottom. (+1/0) lies 2.40 eV above the valence-band top and 1.14 eV below the conduction-band bottom. No negative state was found to be stable in the gap.", "Counting from the valence-band top, the study from r²SCAN's energies, in the same gap, has (+5/+4) at 0.03 eV; (+4/+3) at 0.30 eV; (+3/+2) at 1.23 eV; (+2/+1) at 1.77 eV; (+1/0) at 2.41 eV.", "At a charge of +3, with two unpaired electrons and 93% of the atoms' spin on one Cr, it has 4 N at 1.88 Å, where Li had 4 N at 2.17 Å. At a charge of +2, with three unpaired electrons and 93% of the atoms' spin on one Cr, it has 4 N at 1.99 Å, where Li had 4 N at 2.17 Å. At a charge of +1, with four unpaired electrons and 93% of the atoms' spin on one Cr, it has 4 N at 2.09 Å, where Li had 4 N at 2.17 Å. At a charge of 0, with five unpaired electrons and 88% of the atoms' spin on one Cr, it has 4 N at 2.18 Å, where Li had 4 N at 2.17 Å.", "HSE06 often makes so wide a gap too narrow, by a few tenths of an eV or, in the widest, by over 2 eV, so levels may lie further from one edge or both than is given, and one just inside the true gap may be missed."]}, "run_times": {"this_property": ["Our DFT code, r²SCAN single point (52 atoms, 12 k-points): 20 s on 4 vCPUs (Intel Xeon).", "Our DFT code, HSE06 single point with band energies (52 atoms, 12 k-points, bands at 2 k-points): 3.7 min on 32 vCPUs (Intel Xeon).", "Our DFT code, r²SCAN single point with band energies (52 atoms, 32 k-points, bands at 4 k-points): 20 s on 16 vCPUs (Intel Xeon).", "Our DFT code, r²SCAN DFPT Γ-point phonons, permittivity and Born charges with their ground state (52 atoms, 24 k-points, further k-points of its own for the field's response): 1.8 min on 16 vCPUs (AMD EPYC).", "pydefect, finite-size charge corrections, 45 runs: 2 to 3 s each on 4 vCPUs, summing to 1.9 min.", "Its runs, timed or not, include those on the perfect crystal, and the semilocal search for the defect's structures."]}}